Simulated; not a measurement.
{"formula": "CrSn(BO3)2", "space_group": "P-1", "property": "relaxed structure and formation energy", "method": {"name": "r²SCAN+U (U = 1 eV on Cr)", "program": "dft", "known_error": "On oxides and halides with a U in our tests, it missed measured formation enthalpies by 0.03 eV per atom and volumes by 1% on average. Its competing phases and elements may have used any of our builds. Put on one zero, their energies agreed within 0.13 meV per atom in nine of ten, but about one magnetic run in fifty ended in another state."}, "notes": ["A learned potential took the relaxation's first steps, and DFT finished it. No distortion of lower symmetry was looked for, except any that an order of spins or orbitals brings, so the crystal may be unstable against one.", "The values with spin–orbit coupling rest on a further run, with no atom moved and the spins started along c. All the others leave it out.", "The hull is built from a list of measured and predicted phases of these elements, in the same method. Most of those were relaxed by a learned potential and then loosely by DFT, which in a few left the potential's cell as it was.", "The energies of the metals with a U, and of O₂, F₂ and Cl₂, each have a shift that is fitted to measured formation enthalpies.", "A label such as O1 counts that element's sites, in the structure's order.", "Our list of phases has no other structure of this formula, so none was compared.", "Its gap is called direct or indirect in the zone of the magnetic cell, which is twice as large as the crystal's primitive cell and folds its bands.", "In our tests on oxides, the gap in r²SCAN with a U missed measured ones by 0.5 eV on average, and was about as often too wide as too narrow.", "r²SCAN+U can choose the wrong magnetic order, or give one to a crystal that really has none."], "caution": "Some of these results are doubtful; see the notes after them.", "values": {"formation_energy_eV_per_atom": -2.301, "energy_above_hull_meV_per_atom": 82, "band_gap_eV": 1.57, "gap_is_direct": false, "least_direct_gap_eV": 1.63, "density_g_per_cm3": 4.74, "volume_Å3_per_atom": 10.1, "magnetic_order": "antiferromagnetic", "kind_of_order_is_decided_in_this_method": true, "net_moment_μB_per_formula_unit": 0.0, "formation_energy_with_spin_orbit_eV_per_atom": -2.298, "band_gap_with_spin_orbit_eV": 1.58, "dimensions_of_bonding": 3, "is_polar": false, "nearest_neighbours_Å": {"B–O": 1.36, "Sn–O": 2.02, "Cr–O": 2.08}, "neighbours": {"Cr": "6 O (2 at 2.08, 2 at 2.09 and 2 at 2.46 Å) [CrO₆ octahedron, uneven bonds, angles 84 to 96°]", "Sn": "6 O (2 at 2.02 and 4 at 2.09 Å) [SnO₆ octahedron]", "B": "3 O (1 at 1.36, 1 at 1.38 and 1 at 1.39 Å)", "O1": "1 B at 1.39 Å, 1 Cr at 2.08 Å and 1 Sn at 2.09 Å", "O2": "1 B at 1.38 Å, 1 Cr at 2.09 Å and 1 Sn at 2.09 Å", "O3": "1 B at 1.36 Å, 1 Sn at 2.02 Å (B–O–Sn 123°) and 1 Cr at 2.46 Å"}, "shortest_distances_of_other_pairs_Å": {"Cr–Sn": 3.64}, "lowest_mixture_of_other_formulas": [{"formula": "CrBO3", "space_group": "R-3c", "share_of_atoms": 0.5, "formation_energy_eV_per_atom": -2.55, "structure_is_from": "the Materials Project"}, {"formula": "Sn3B4O9", "space_group": "P2_1/c", "share_of_atoms": 0.2, "formation_energy_eV_per_atom": -2.225, "structure_is_from": "OQMD"}, {"formula": "SnO2", "space_group": "P4_2/mnm", "share_of_atoms": 0.15, "formation_energy_eV_per_atom": -1.968, "structure_is_from": "the Materials Project"}, {"formula": "SnB4O7", "space_group": "Pmn2_1", "share_of_atoms": 0.15, "formation_energy_eV_per_atom": -2.453, "structure_is_from": "the Materials Project"}], "energy_above_that_mixture_meV_per_atom": 82}, "structure": {"cell": {"a": 4.73, "b": 4.745, "c": 5.622, "alpha": 88.69, "beta": 67.62, "gamma": 61.85}, "sites": [["Cr", "1a", 0, 0, 0], ["Sn", "1g", 0, 0.5, 0.5], ["B", "2i", 0.4721, 0.7772, 0.2637], ["O", "2i", 0.1997, 0.0649, 0.2536], ["O", "2i", 0.2283, 0.2331, 0.742], ["O", "2i", 0.45, 0.5008, 0.2734]], "relaxed_in": "r²SCAN+U (U = 1 eV on Cr)", "before_relaxation": {"source": "a calculated one from the Alexandria database", "space_group": "P-1", "cell": {"a": 4.79, "b": 4.807, "c": 5.729, "alpha": 88.78, "beta": 67.46, "gamma": 61.64}, "sites": [["Cr", "1a", 0, 0, 0], ["Sn", "1g", 0, 0.5, 0.5], ["B", "2i", 0.4725, 0.7754, 0.2655], ["O", "2i", 0.2012, 0.062, 0.2553], ["O", "2i", 0.2287, 0.2357, 0.7414], ["O", "2i", 0.4529, 0.4991, 0.2728]]}}, "notes_on_the_results": {"notes": ["Through its 6 O, Cr shares corners with 6 Sn and 6 B. Through its 6 O, Sn shares corners with 6 Cr and 6 B. Through its 3 O, B shares corners with 3 Cr and 3 Sn.", "The formation energy is relative to Cr's fitted energy, grey Sn, α-rhombohedral B and O₂'s fitted energy.", "Occupations of the d shells' natural orbitals, out of 1 for each spin, with U = 1 eV on Cr: Cr, majority 0.99 × 3, 0.96, 0.20 and minority 0.15, 0.07, 0.04, 0.03, 0.02.", "The electrons with a U may settle in several states, and this is the lowest that a search found in this cell."]}, "run_times": {"relaxation_and_ground_state": ["The learned potential PET-OMat, first guess at the structure, which DFT may not use (10 atoms): 8 s on 4 vCPUs (Intel Xeon).", "r²SCAN+U single point, 13 runs (spin-polarised): from 6 s (10 atoms, 60 k-points, light settings) to 17 s (10 atoms, 100 k-points) on 4 vCPUs (AMD EPYC), summing to 2.1 min.", "r²SCAN+U single point, 6 runs (spin-polarised): from 6 s (20 atoms, 40 k-points, light settings) to 18 s (20 atoms, 192 k-points) on 16 vCPUs (AMD EPYC), summing to 60 s.", "r²SCAN+U search for the lowest filling of the orbitals, 2 runs (spin-polarised, light settings): 5 s (20 atoms, 18 k-points) and 8 s (10 atoms, 3×3×3 k-mesh) on 4 vCPUs (AMD EPYC).", "r²SCAN+U relaxation (10 atoms, 100 k-points, spin-polarised, 6 steps): 13 s on 16 vCPUs (AMD EPYC).", "r²SCAN+U single point with band energies, 3 runs (20 atoms, spin-polarised): from 10 s (36 k-points, bands at 14 k-points) to 37 s (192 k-points, bands at 199 k-points) on 16 vCPUs (AMD EPYC), summing to 65 s.", "r²SCAN+U+SOC single point with band energies (20 atoms, 36 k-points, bands at 14 k-points): 16 s on 16 vCPUs (AMD EPYC).", "Together these used 51 vCPU-minutes."]}}